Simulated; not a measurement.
{"formula": "YRhIn2", "space_group": "Cmcm", "property": "plasma frequency and Fermi velocity", "method": {"name": "r²SCAN", "program": "The DFT code and BoltzTraP2 26.3.1", "known_error": "In our tests on 28 metals, its plasma frequencies missed the measured ones by 13% in the median and were mostly too high, most of all in the magnets Fe and FeSn, at 1.7 and 2.6 times the measured."}, "notes": ["BoltzTraP2 interpolated the bands from 1400 irreducible k-points. The sums over the Fermi surface are at 300 K, without spin–orbit coupling. The plasma frequency is Drude's, unscreened. All electrons are taken to have one mean free path λ, which isn't calculated. Correlations that make electrons heavier are left out."], "structure": {"cell": {"a": 4.372, "b": 10.159, "c": 7.797}, "sites": [["Y", "4c", 0, 0.0682, 0.25], ["Rh", "4c", 0, 0.7849, 0.25], ["In", "8f", 0, 0.356, 0.0509]], "relaxed_in": "r²SCAN", "starting_structure": "a calculated one from the Alexandria database"}, "values": {"plasma_frequency_eV": 4.38, "rms_fermi_velocity_1e5_m_per_s": 5.38, "resistivity_times_mean_free_path_1e-16_ohm_m2": 14.6, "lowest_plasma_frequency_eV": 4.12, "highest_plasma_frequency_eV": 4.72, "resistivity_times_mean_free_path_along_best_axis_1e-16_ohm_m2": 12.2, "resistivity_times_mean_free_path_along_worst_axis_1e-16_ohm_m2": 16.6}, "ground_state": {"method": "r²SCAN", "program": "dft", "energy_above_hull_meV_per_atom": 0, "magnetic_order": "none"}, "notes_on_the_results": {"notes": ["The plasma frequency is 4.72 eV along c, 4.26 along a and 4.12 along b, with a root mean square of 4.38. On their own k-mesh, these sums have 0.55 states per eV and atom at the Fermi level.", "The resistivity times λ is 12.2 × 10⁻¹⁶ Ω m² along c, 15.7 along a and 16.6 along b, with a harmonic mean of 14.6."]}, "run_times": {"this_property": ["r²SCAN single point with band energies (8 atoms, 320 k-points, bands at 90 k-points): 21 s on 4 vCPUs (AMD EPYC).", "r²SCAN single point with band energies, 6 runs (8 atoms, 320 k-points): from 12 s (bands at 228 k-points) to 33 s (bands at 1,400 k-points) on 16 vCPUs (AMD EPYC), summing to 1.9 min.", "BoltzTraP2, band interpolation and Boltzmann transport, 4 runs (8 atoms, 5 bands): from 4 s (90 irreducible k-points) to 13 s (1,400 irreducible k-points) on 4 vCPUs (Intel Xeon), summing to 28 s.", "Together these used 33 vCPU-minutes."]}}